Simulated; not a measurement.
{"formula": "PbCrO4", "space_group": "P2_1/c", "property": "the gap in a hybrid that is tuned to an exact condition in this crystal", "method": {"name": "an optimally tuned hybrid, starting from the crystal as relaxed in r²SCAN", "program": "Our DFT code; Quantum ESPRESSO 7.5 and the patched development version 8.0dev_s227 for the tuning; Wannier90 4.0.3", "run_in": "an optimally tuned hybrid with spin–orbit coupling", "in_general": "It is a PBE-based variant of Wing et al.'s hybrid (arXiv:2012.03278). Exact exchange has a share 1/ε∞ at long range. At short range it is tuned until removing an electron from a valence Wannier function costs its level's depth. Elements beyond Ni bring spin–orbit coupling. On 16 simple solids' measured cells, ours missed measured gaps by 0.13 eV on average, 0.4 at worst, allowing for omitted zero-point motion. Quantum ESPRESSO gives the energies, Wannier90 the function, pydefect the images' term and our DFT code the bands. Our own scripts find the share and the function's level and spread, and take spin–orbit coupling and off-mesh edges from a simpler hybrid.", "caveats": ["With r²SCAN's permittivity in place of a hybrid's, this version's gaps lay 0.1 eV under the published method's on average in 16 solids, and 0.3 eV under at most."]}, "notes": ["The crystal as relaxed in r²SCAN was calculated, with no atom moved, in a hybrid based on PBE whose share of exact exchange changes smoothly with the distance between electrons, from one value to another, and is half-way at 1.3 Å. That distance, set by a range parameter of 0.2 per bohr, is held fixed. Quantum ESPRESSO and Wannier90 tuned the share, and our DFT code gave the bands.", "The share at short range was tuned on a Wannier function of the topmost isolated valence bands (12 per formula unit), the one whose mean level was highest in a first trial. Its centre is at O, and its spread is 1.09 Å².", "None of the solids behind this hybrid's stated error has an element beyond Ba, so its error here may be larger."], "values": {"band_gap_by_the_optimally_tuned_hybrid_in_eV": 3.07, "excess_of_the_least_direct_gap_over_the_band_gap_by_the_optimally_tuned_hybrid_in_eV": 0.09, "tuned_share_of_exact_exchange_at_short_range_in_%": 17.2, "spread_of_the_Wannier_function_that_it's_tuned_on_in_Å²": 1.09}, "structure": {"cell": {"a": 6.805, "b": 7.437, "c": 8.741, "beta": 127.18}, "sites": [["Pb", "4e", 0.1803, 0.1406, 0.2825], ["Cr", "4e", 0.3206, 0.6649, 0.2013], ["O", "4e", 0.1437, 0.6556, 0.6267], ["O", "4e", 0.1936, 0.509, 0.2486], ["O", "4e", 0.3472, 0.5995, 0.0333], ["O", "4e", 0.3983, 0.2113, 0.1125]], "relaxed_in": "r²SCAN", "starting_structure": "a measured one from the Crystallography Open Database"}, "notes_on_the_results": {"notes": ["At long range the share is 20.6%, the inverse of the electronic permittivity, which by perturbation theory in r²SCAN is 4.86, the mean of the principal values 4.42, 4.67 and 5.48.", "In exact theory, taking an electron out of the highest filled level costs just that level's depth. A solid's bands are too spread out to show whether a hybrid obeys this, so it is asked of the function. In a cell of 48 atoms, with 0.48 eV added for the hole's periodic images, taking the electron out cost 0.05 eV more than the depth at a share of 16%, and 0.47 eV less than the depth at a share of 28%. A straight line through those gives the tuned share, 17.2%. An error of a tenth in the images' term would move that by 1.1 points.", "Band gap in the tuned hybrid, with spin–orbit coupling: 3.07 eV, indirect, from a point near k = (0.45, 0, −0.29) to the zone-boundary point k = (0.5, 0, 0). At their nearest, the two edges' k-points lie 0.30 Å⁻¹ apart. The least direct gap is 3.15 eV, at a point near k = (0.48, 0.01, −0.17). Without the coupling the band gap is 3.16 eV. The change that the coupling makes was found on a coarser k-mesh. Here k is in the reciprocal axes of the conventional cell."]}, "run_times": {"this_calculation": ["Our DFT code, r²SCAN DFPT permittivity and Born charges with their ground state (24 atoms, 40 k-points, 192-point k-mesh for the field's response in a reduced basis): 2.4 min on one H100 GPU.", "pydefect, image-charge correction: 2 s on 4 vCPUs (Intel Xeon).", "Our DFT code, PBE-based global hybrid single point with band energies, 2 runs (24 atoms, bands at 6 k-points): 79 s (12 k-points) and 3.9 min (36 k-points) on 16 vCPUs.", "Our DFT code, range-separated hybrid single point, 2 runs (24 atoms): 1.9 min (12 k-points) and 4.8 min (36 k-points) on 16 vCPUs.", "Our DFT code, r²SCAN+SOC single point with band energies (24 atoms, 3×3×3 k-mesh, with a search for the band edges over many further k-points): 11 min on 16 vCPUs (AMD EPYC).", "Our DFT code, PBE-based global hybrid+SOC single point with band energies (24 atoms, 12 k-points, bands at 3 k-points): 3.8 min on 32 vCPUs (AMD EPYC)."]}}